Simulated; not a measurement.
{"formula": "Ba4SrIn", "space_group": "P4/mmm", "property": "Bader charges", "method": {"name": "r²SCAN, with Bader's analysis of the density", "program": "our DFT code", "known_error": "In our tests on over 100 crystals, our DFT code's and VASP's mean charges of an element differed by 0.01 e in the median, and by about 0.3 e at most, in perchlorates, where our DFT code's match a calculation with all the electrons."}, "notes": ["Sites are numbered by element in the order of the structure's list, and are given only where an element's atoms differ by 0.05 e or more.", "A Bader charge is not an oxidation state: in a salt it's usually smaller, and in an alloy it also counts how the atoms share the space.", "Our own script averages the atoms' charges, and gives any maximum of the density on a bond between two like atoms of a non-metal or metalloid to those atoms.", "Electrons between the atoms, as in an electride, count as an atom's unless the density has a maximum there."], "caution": "The crystal's structure or ground state is in some doubt; see the notes after the results.", "structure": {"cell": {"a": 4.247, "c": 18.676}, "sites": [["Ba", "2g", 0, 0, 0.3894], ["Ba", "2h", 0.5, 0.5, 0.1851], ["Sr", "1a", 0, 0, 0], ["In", "1d", 0.5, 0.5, 0.5]], "relaxed_in": "r²SCAN", "starting_structure": "a calculated one from the Alexandria database"}, "values": {"mean_charges_e": {"Ba": 0.5, "Sr": -0.38, "In": -1.61}, "charges_of_unlike_sites_e": {"Ba1": 0.88, "Ba2": 0.11}, "mean_basin_volumes_Å3": {"Ba": 53.0, "Sr": 69.5, "In": 55.2}}, "ground_state": {"method": "r²SCAN", "program": "our DFT code", "energy_above_hull_meV_per_atom": 32, "magnetic_order": "antiferromagnetic"}, "notes_on_the_results": {"notes": ["The remaining notes are on the crystal's structure and ground state.", "DFT often gives a metal weak moments that the real one lacks, so this one's may not be real."]}, "run_times": {"this_property": ["Our DFT code, r²SCAN single point with Bader charges (12 atoms, 128 k-points, spin-polarised): 52 s on 16 vCPUs (AMD EPYC)."]}}